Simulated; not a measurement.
{"formula": "CuOsF6", "space_group": "R-3", "property": "effective masses", "method": {"name": "r²SCAN without spin–orbit coupling or phonons, as the bare bands' conductivity masses, averaged over each edge's carriers at 300 K", "program": "The DFT code and BoltzTraP2 26.3.1", "known_error": "Our tests don't cover masses that fail their checks, or that are from a gap under 0.1 eV."}, "notes": ["Carrier masses, by BoltzTraP2 on the DFT code's bands in r²SCAN without spin–orbit coupling, whose gap is 0.09 eV. They are averaged over the carriers in all of a band edge's valleys at 300 K, with one relaxation time. Below, k is in the reciprocal axes of the conventional cell. The figures in these notes are only a guide, and aren't given as values.", "The remaining notes are on the crystal's structure and ground state.", "The magnetic orders were compared without spin–orbit coupling, which is strong on Os, and can change which is lowest.", "r²SCAN can choose the wrong magnetic order, or give one to a crystal that really has none."], "caution": "Some of these results are doubtful; see the notes after them.", "structure": {"cell": {"a": 5.016, "c": 13.978}, "sites": [["Cu", "3a", 0, 0, 0], ["Os", "3b", 0, 0, 0.5], ["F", "18f", 0.0161, 0.3635, 0.247]], "relaxed_in": "r²SCAN", "starting_structure": "a calculated one, made by putting other elements into a structure from the Materials Project or the Crystallography Open Database and relaxing it with the learned potential PET-OMat"}, "values": {"electron_mass_mₑ": null, "hole_mass_mₑ": null}, "ground_state": {"method": "r²SCAN", "program": "dft", "energy_above_hull_meV_per_atom": 9, "magnetic_order": "ferromagnetic"}, "notes_on_the_results": {"notes": ["Electrons, whose edge lies at the zone-boundary point k = (0.5, 0, 0.5): 1.29 mₑ in the ab plane and 2.89 along c, with a harmonic mean of 1.58. Their density-of-states mass, that of one band with both spins which would hold as many carriers as all their valleys do, is 4.22 mₑ. At the edge's own wavevector, the next band of its spin lies 0.15 eV higher. Among the states within 0.1 eV of the edge, that vertical distance falls to about 0.07 eV. The other spin's edge lies about 2.37 eV higher.", "Holes, whose edge lies at the zone-boundary point k = (0.5, 0, 0.5): 1.00 mₑ in the ab plane and 1.22 along c, with a harmonic mean of 1.06. Their density-of-states mass, that of one band with both spins which would hold as many carriers as all their valleys do, is 5.51 mₑ. At the edge's own wavevector, the next band of its spin lies 0.04 eV lower. Among the states within 0.1 eV of the edge, that vertical distance falls to zero. The other spin's edge lies about 0.82 eV lower.", "With a gap under 0.1 eV the masses are unsure, since a slight error in the levels could close it, or change a light mass greatly.", "The remaining notes are on the crystal's structure and ground state.", "The Cu and Os ions lie on a symmetry axis and, by a rough count from the net moment, may have their d level partly filled, and no run started from a Jahn–Teller distortion that alternates from ion to ion. So r²SCAN could have missed a gap that needs such a distortion, or an order of the orbitals or charges.", "Without a U, the gap in r²SCAN of a compound with moments on an open d shell can be several times too narrow."]}, "run_times": {"this_property": ["r²SCAN single point with band energies, 5 runs (8 atoms, 1,024 k-points, spin-polarised): from 11 s (bands at 78 k-points) to 20 s (bands at 281 k-points) on 16 vCPUs (AMD EPYC), summing to 71 s.", "BoltzTraP2, band interpolation and Boltzmann transport (8 atoms, 5 bands, 592 irreducible k-points): 9 s on 4 vCPUs (Intel Xeon).", "Together these used 20 vCPU-minutes."]}}